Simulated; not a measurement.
{"material": "amorphous SiTiO₄ on monolayer WS₂", "family": "amorphous insulators on monolayer channels", "design": {"channel": "WS2", "host": "Si", "guest": "Ti", "share": 0.5, "nitrogen": 0}, "what": "one cell of amorphous SiTiO₄", "formula": "Ti18O72Si18", "method": "Quenched from the melt with the learned potential PET-MAD, which also gave the vibrations, and relaxed with its cell in r²SCAN (our DFT code). The gap with vibrations is from one snapshot, so its difference from the gap at rest is noisy. A gap is at Γ. It passes over one filled level for every 20 anions, and up to as many empty ones that are spread over fewer than ten atoms. The optical permittivity is from r²SCAN in VASP.", "check_against_measurements": {"summary": "This method failed its check, against 20 barriers for holes by photoemission on MoS₂ and WS₂ of one or more layers. A change of insulator was 1.31 eV off (root mean square), where 0.5 was allowed and predicting no change gives 1.28. The values were 1.0 eV off, and the worst, one each of TiO₂ and ZnO, 2.5 eV. Three changes of channel on silica were 0.95 eV off, against 0.57. Six conduction edges by internal photoemission were from 0.4 eV too low to 1.4 eV too high. These figures are from before hydrogen was tethered to the anions in the melt. The channel's gap, which the barrier for electrons subtracts, is unchecked, as are the density, the permittivity and the bonds.", "properties": {}}, "caveats": ["By our own rule, a cell is partly crystallised if its cations' strongest Bragg peak is over half a perfect crystal's. Glassy ones have 0.15 to 0.4 of it, and some lie between.", "The hybrid's gaps of these glasses can miss those of real films by about 2 eV either way. Silica's is 9.9 eV against a measured 8.9 (Afanas'ev and Stesmans, 2000)."], "quench_ps": 13.8, "partly_crystallised": false, "density_g_cm3": 2.476, "optical_permittivity_zz": 2.861, "gap_ev": {"r2scan": 4.051, "hse06": 5.19, "dielectric_dependent_pbe0": 7.117, "dielectric_dependent_pbe0_with_vibrations": 6.755}, "cations": {"Si": {"anions_around": 4.0, "median_bond_angstrom": 1.62}, "Ti": {"anions_around": 4.5, "median_bond_angstrom": 1.832}}, "largest_force_left_ev_angstrom": 0.042, "structure_from_learned_potential": {"lattice_angstrom": [[11.881, 0.0, 0.0], [0.0, 11.881, 0.0], [0.0, 0.0, 11.881]], "sites_fractional": [["Ti", 0.2138, 0.2459, 0.1596], ["Si", 0.722, 0.9736, 0.2848], ["Ti", 0.2128, 0.047, 0.0094], ["O", 0.1464, 0.6084, 0.4223], ["Si", 0.888, 0.0205, 0.671], ["O", 0.1074, 0.5796, 0.1799], ["Si", 0.6892, 0.5258, 0.9212], ["O", 0.1822, 0.9146, 0.5043], ["O", 0.5362, 0.5385, 0.2249], ["O", 0.0686, 0.2908, 0.134], ["O", 0.4661, 0.847, 0.9678], ["Ti", 0.3937, 0.3913, 0.5212], ["O", 0.4781, 0.3899, 0.6471], ["O", 0.2391, 0.8937, 0.9686], ["O", 0.8279, 0.8983, 0.6882], ["O", 0.6146, 0.2175, 0.7893], ["O", 0.1486, 0.082, 0.1319], ["O", 0.794, 0.5886, 0.8604], ["Si", 0.5783, 0.6836, 0.491], ["Ti", 0.3284, 0.7715, 0.9456], ["Si", 0.6559, 0.5035, 0.1707], ["Si", 0.5187, 0.2074, 0.3311], ["O", 0.8747, 0.2753, 0.2424], ["O", 0.3449, 0.1197, 0.5655], ["Ti", 0.7335, 0.2303, 0.187], ["O", 0.4331, 0.0909, 0.7751], ["O", 0.5324, 0.0097, 0.5877], ["Si", 0.5923, 0.8723, 0.9116], ["Ti", 0.2639, 0.1949, 0.4573], ["O", 0.0157, 0.9671, 0.3707], ["O", 0.5237, 0.1547, 0.9776], ["O", 0.88, 0.8241, 0.466], ["O", 0.3786, 0.7066, 0.8118], ["O", 0.6563, 0.8657, 0.0332], ["O", 0.6082, 0.7783, 0.8138], ["Ti", 0.0862, 0.4112, 0.6353], ["O", 0.7246, 0.3936, 0.9209], ["Ti", 0.2462, 0.5463, 0.1374], ["O", 0.4931, 0.2131, 0.1948], ["Ti", 0.5348, 0.9537, 0.4447], ["Ti", 0.8329, 0.5419, 0.7191], ["O", 0.1866, 0.5302, 0.6272], ["O", 0.4002, 0.8817, 0.4552], ["O", 0.2875, 0.6494, 0.0244], ["O", 0.2523, 0.2207, 0.3019], ["Ti", 0.5378, 0.8742, 0.1341], ["Ti", 0.6179, 0.331, 0.6841], ["O", 0.641, 0.2547, 0.56], ["O", 0.4845, 0.0815, 0.3734], ["O", 0.5746, 0.5455, 0.8466], ["O", 0.8081, 0.6688, 0.6365], ["Ti", 0.0361, 0.61, 0.3182], ["O", 0.3232, 0.1655, 0.0557], ["O", 0.9034, 0.604, 0.4027], ["O", 0.6804, 0.602, 0.4561], ["O", 0.9375, 0.0787, 0.782], ["O", 0.6531, 0.226, 0.3431], ["O", 0.6113, 0.9947, 0.8555], ["O", 0.0942, 0.2807, 0.7188], ["O", 0.7834, 0.2198, 0.0419], ["O", 0.1304, 0.1279, 0.4712], ["Si", 0.4526, 0.1343, 0.091], ["O", 0.4911, 0.684, 0.388], ["O", 0.6656, 0.3693, 0.1632], ["Si", 0.2981, 0.858, 0.5453], ["Ti", 0.0264, 0.1954, 0.8242], ["Si", 0.4565, 0.6417, 0.2631], ["O", 0.3505, 0.5304, 0.4835], ["O", 0.0092, 0.7598, 0.2898], ["O", 0.667, 0.5651, 0.0492], ["O", 0.5277, 0.6494, 0.6131], ["O", 0.3412, 0.9201, 0.6609], ["O", 0.0232, 0.3765, 0.5028], ["Si", 0.2385, 0.601, 0.5232], ["Ti", 0.7364, 0.1563, 0.4895], ["Si", 0.9621, 0.3615, 0.1728], ["O", 0.7532, 0.5542, 0.2518], ["O", 0.7888, 0.0967, 0.6195], ["O", 0.7151, 0.0738, 0.1959], ["O", 0.2776, 0.7256, 0.5623], ["O", 0.8331, 0.899, 0.2664], ["O", 0.3294, 0.5973, 0.2553], ["O", 0.4537, 0.0032, 0.1283], ["O", 0.4432, 0.2954, 0.4069], ["O", 0.6073, 0.8957, 0.2767], ["O", 0.2544, 0.3271, 0.5354], ["Si", 0.4125, 0.0381, 0.6506], ["Si", 0.0799, 0.0024, 0.4847], ["Si", 0.5481, 0.1162, 0.8486], ["Ti", 0.7846, 0.8032, 0.5784], ["O", 0.7917, 0.4191, 0.4293], ["O", 0.2646, 0.3927, 0.1284], ["O", 0.9721, 0.4848, 0.7049], ["O", 0.9262, 0.2918, 0.8868], ["O", 0.8942, 0.4127, 0.067], ["O", 0.4676, 0.7477, 0.1767], ["Si", 0.7822, 0.5485, 0.3847], ["Si", 0.9369, 0.8592, 0.3452], ["O", 0.9955, 0.0016, 0.5895], ["O", 0.7304, 0.436, 0.6845], ["Si", 0.8312, 0.3286, 0.9754], ["O", 0.704, 0.0138, 0.4171], ["Ti", 0.5164, 0.6641, 0.7662], ["Ti", 0.9165, 0.3405, 0.4019], ["O", 0.6338, 0.8102, 0.5091], ["O", 0.9866, 0.439, 0.2834], ["O", 0.135, 0.1266, 0.9058], ["O", 0.8715, 0.2006, 0.4451]]}, "structure_after_r2scan": {"lattice_angstrom": [[12.048, 0.136, -0.107], [0.136, 11.785, 0.02], [-0.107, 0.02, 11.9]], "sites_fractional": [["Ti", 0.2173, 0.2476, 0.1613], ["Si", 0.7202, 0.9706, 0.2861], ["Ti", 0.2155, 0.0472, 0.0107], ["O", 0.1452, 0.6048, 0.4228], ["Si", 0.8967, 0.0169, 0.6701], ["O", 0.1091, 0.5794, 0.1821], ["Si", 0.6834, 0.5233, 0.921], ["O", 0.188, 0.9249, 0.4922], ["O", 0.5346, 0.5351, 0.2244], ["O", 0.0715, 0.288, 0.135], ["O", 0.463, 0.8444, 0.9685], ["Ti", 0.3957, 0.3909, 0.5167], ["O", 0.4797, 0.3849, 0.6443], ["O", 0.2399, 0.8938, 0.9659], ["O", 0.8374, 0.8955, 0.6898], ["O", 0.613, 0.2131, 0.7877], ["O", 0.1566, 0.0778, 0.1349], ["O", 0.7847, 0.5887, 0.8624], ["Si", 0.5819, 0.6842, 0.4918], ["Ti", 0.3276, 0.7694, 0.945], ["Si", 0.6534, 0.5036, 0.1704], ["Si", 0.5232, 0.2116, 0.3285], ["O", 0.8802, 0.2703, 0.2424], ["O", 0.3427, 0.12, 0.5598], ["Ti", 0.7393, 0.2281, 0.1878], ["O", 0.43, 0.0939, 0.7713], ["O", 0.531, 0.0096, 0.589], ["Si", 0.5865, 0.8678, 0.914], ["Ti", 0.2523, 0.1947, 0.4579], ["O", 0.0082, 0.9691, 0.3714], ["O", 0.5176, 0.159, 0.9742], ["O", 0.8818, 0.822, 0.4685], ["O", 0.3771, 0.7064, 0.8111], ["O", 0.6513, 0.8596, 0.0358], ["O", 0.6039, 0.7733, 0.817], ["Ti", 0.0802, 0.4201, 0.642], ["O", 0.7233, 0.3907, 0.9226], ["Ti", 0.2468, 0.5486, 0.1413], ["O", 0.4933, 0.2163, 0.1926], ["Ti", 0.5353, 0.9548, 0.4462], ["Ti", 0.8264, 0.5421, 0.7231], ["O", 0.1834, 0.534, 0.6296], ["O", 0.4027, 0.8826, 0.4533], ["O", 0.2889, 0.6484, 0.0269], ["O", 0.2577, 0.218, 0.3039], ["Ti", 0.536, 0.872, 0.1355], ["Ti", 0.6185, 0.3281, 0.6826], ["O", 0.6457, 0.2537, 0.5587], ["O", 0.4907, 0.0858, 0.3734], ["O", 0.5699, 0.5404, 0.8445], ["O", 0.8039, 0.6689, 0.6368], ["Ti", 0.0357, 0.6083, 0.3183], ["O", 0.3222, 0.169, 0.0561], ["O", 0.9028, 0.6027, 0.3989], ["O", 0.6849, 0.6034, 0.4572], ["O", 0.9465, 0.0787, 0.7795], ["O", 0.6568, 0.2253, 0.341], ["O", 0.6029, 0.9914, 0.8587], ["O", 0.0955, 0.2867, 0.7223], ["O", 0.7874, 0.2159, 0.0433], ["O", 0.1171, 0.1361, 0.4696], ["Si", 0.4521, 0.138, 0.089], ["O", 0.494, 0.6815, 0.3889], ["O", 0.6703, 0.3685, 0.164], ["Si", 0.2995, 0.8615, 0.539], ["Ti", 0.0276, 0.1987, 0.8242], ["Si", 0.4566, 0.6399, 0.2647], ["O", 0.3497, 0.5338, 0.4896], ["O", 0.0099, 0.7599, 0.2921], ["O", 0.6593, 0.5638, 0.0478], ["O", 0.5308, 0.6504, 0.612], ["O", 0.3416, 0.9212, 0.6565], ["O", 0.0186, 0.3821, 0.5096], ["Si", 0.2361, 0.6024, 0.5254], ["Ti", 0.7409, 0.1561, 0.4868], ["Si", 0.964, 0.3567, 0.1741], ["O", 0.7485, 0.5588, 0.2499], ["O", 0.7971, 0.0934, 0.6155], ["O", 0.7157, 0.072, 0.1967], ["O", 0.2729, 0.7299, 0.5583], ["O", 0.8296, 0.893, 0.2679], ["O", 0.3308, 0.5978, 0.2589], ["O", 0.4556, 0.0057, 0.1259], ["O", 0.4539, 0.3069, 0.4], ["O", 0.6071, 0.8953, 0.2765], ["O", 0.2573, 0.3301, 0.5278], ["Si", 0.4114, 0.0387, 0.6476], ["Si", 0.0779, 0.0057, 0.4818], ["Si", 0.5432, 0.1163, 0.8473], ["Ti", 0.7861, 0.8058, 0.5787], ["O", 0.7926, 0.4178, 0.4227], ["O", 0.2652, 0.3928, 0.1321], ["O", 0.9683, 0.4917, 0.7141], ["O", 0.9231, 0.2919, 0.8858], ["O", 0.894, 0.4092, 0.0684], ["O", 0.4656, 0.7468, 0.1787], ["Si", 0.7825, 0.5501, 0.3819], ["Si", 0.9348, 0.8579, 0.3479], ["O", 0.0032, 0.995, 0.5911], ["O", 0.7288, 0.4346, 0.6862], ["Si", 0.8312, 0.3256, 0.9767], ["O", 0.7059, 0.0112, 0.4182], ["Ti", 0.5128, 0.6626, 0.7647], ["Ti", 0.9188, 0.3399, 0.4032], ["O", 0.6344, 0.8121, 0.5087], ["O", 0.9884, 0.4354, 0.2838], ["O", 0.1353, 0.1336, 0.9114], ["O", 0.8742, 0.2001, 0.4444]]}, "run_times": ["r²SCAN and HSE06 on the channel in our DFT code, 2 runs (3 to 12 atoms): 22 to 28 s each on 16 vCPUs (AMD EPYC, Intel Xeon).", "melt, quench and vibrations of the glass with PET-MAD, 6 runs (108 atoms): 1,523 to 1,794 s each on 4 vCPUs (AMD EPYC).", "r²SCAN relaxation of the glass in our DFT code, 6 runs (108 atoms): 120 to 545 s each on 16 vCPUs (AMD EPYC, Intel Xeon).", "levels of the glass in our DFT code, once with HSE06 and twice with dielectric-dependent PBE0, 6 runs (108 atoms): 301 to 599 s each on 16 vCPUs (AMD EPYC, Intel Xeon).", "melt and quench of the film with PET-MAD, 16 runs (132 atoms): 2,053 to 3,005 s each on 4 vCPUs (AMD EPYC).", "relaxation of the sheet on the film with PET-MAD and D3, 16 runs (168 atoms): 246 to 609 s each on 4 vCPUs (AMD EPYC, Intel Xeon).", "r²SCAN+rVV10 relaxation of the stack in our DFT code, 16 runs (168 atoms): 70 to 184 s each on 16 vCPUs (AMD EPYC, Intel Xeon)."]}